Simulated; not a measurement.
{"formula": "BaLaGe", "space_group": "P4/nmm", "property": "Bader charges", "method": {"name": "r²SCAN, with Bader's analysis of the density", "program": "our DFT code", "known_error": "In our tests on over 100 crystals, our DFT code's and VASP's mean charges of an element differed by 0.01 e in the median, and by about 0.3 e at most, in perchlorates, where our DFT code's match a calculation with all the electrons."}, "notes": ["A Bader charge is not an oxidation state: in a salt it's usually smaller, and in an alloy it also counts how the atoms share the space.", "Our own script averages the atoms' charges, and gives any maximum of the density on a bond between two like atoms of a non-metal or metalloid to those atoms.", "Electrons between the atoms, as in an electride, count as an atom's unless the density has a maximum there.", "The remaining notes are on the crystal's structure and ground state.", "r²SCAN can give a metal moments that are too large, or that the real one lacks, and can choose the wrong order."], "caution": "The crystal's structure or ground state is in some doubt; see the notes after the results.", "values": {"mean_charges_e": {"Ba": 1.11, "La": 0.93, "Ge": -2.04}, "mean_basin_volumes_Å3": {"Ba": 33.4, "La": 28.4, "Ge": 44.4}}, "structure": {"origin_choice": 2, "cell": {"a": 4.942, "c": 8.691}, "sites": [["Ba", "2c", 0.25, 0.25, 0.3669], ["La", "2a", 0.75, 0.25, 0], ["Ge", "2c", 0.25, 0.25, 0.764]], "relaxed_in": "r²SCAN", "starting_structure": "a calculated one from the Alexandria database"}, "ground_state": {"method": "r²SCAN", "program": "our DFT code", "energy_above_hull_meV_per_atom": 67, "magnetic_order": "antiferromagnetic", "kind_of_order_is_decided_in_this_method": false}, "notes_on_the_results": {"notes": ["The remaining notes are on the crystal's structure and ground state.", "The crystal's relaxation began in space group Pmmn with 6 atoms in the primitive cell, and ended within 0.03 Å of the higher symmetry of space group P4/nmm.", "The magnetic order is undecided, since the lowest states are too close to rank with confidence."]}, "run_times": {"this_property": ["Our DFT code, r²SCAN single point with Bader charges (12 atoms, 196 k-points, spin-polarised): 44 s on 16 vCPUs (AMD EPYC)."]}}